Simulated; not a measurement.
{"material": "amorphous Si₅₇K₃₀P₁₃ oxide", "nominal_atomic_percent": {"K": 11.47, "O": 61.76, "P": 4.97, "Si": 21.8}, "how_its_cells_were_made": "The learned potential PET-MAD-S 1.6 cooled 6 melts of about 98 atoms (starting temperature 4100 to 4400 K) at 89 to 96 K/ps, with its pressure corrected to DFT's, to 45% of their starting temperature, and then to 300 K in a few ps. VASP, in r²SCAN+rVV10 without spin, then relaxed each glass's atoms and volume at 0 K. Springs kept the hot anions from pairing. So fast a quench leaves more disorder than a real glass has, and the composition may really crystallise or unmix.", "cells": 6, "density": {"method": "The volume that VASP's r²SCAN+rVV10 gave after the learned potential's quench.", "known_error": "It was 4% from the measured density (root mean square) in 45 oxide glasses and dense films.", "g_per_cm3": 2.35}, "thermal_conductivity": {"method": "Calculated by the harmonic theory of Allen and Feldman, in r²SCAN+rVV10 without spin, by our plane-wave PAW DFT code. That relaxed each cell's atoms again at its volume, to 0.003 eV/Å, and found its force constants by perturbation theory, at 500 eV and Γ. They were interpolated to 4×4×4 wavevectors, with the long-ranged forces of the Born charges. A mode's diffusivity sums its couplings to the others by the heat flux, and we gave that sum's delta function a Gaussian's standard deviation of 1.3 to 1.4 meV, which is four spacings of the lower half of the modes. The modes have Bose–Einstein statistics, and the structure is frozen at every temperature. Anharmonicity, the long free paths of sound waves, any electrons' heat and a film's interfaces are left out.", "known_error": "It usually reads low, and it failed its check on films. For about 55 bulk oxide glasses at room temperature, it gave a median 0.8 of the measured value, and 0.65 to 1.1 for eight in ten. About a quarter of those were measured as diffusivities, which we multiplied by our own heat capacities. For 19 oxide and nitride films the median was 0.8 too, but that range was 0.5 to 1.6, and it predicted the changes between one laboratory's films no better than assuming none. In–Zn and In–Ga–Zn oxides read 0.45 to 0.75, and no oxide of Hf or Zr could be checked. Other temperatures are nearly unchecked, and the cold values can be much lower still, as Si₃N₄'s was at 100 K.", "numerical_tests": "In tests on three to fourteen oxide cells each, other k-points, a higher cutoff or HSE06 moved the value at 300 K by under 2%. Twice the atoms moved Al₂O₃'s by 2%, and SiO₂'s by −1 ± 8%. VASP's force constants, with our own sum, agreed within 3% in two cells.", "cautions": ["Some of these results are doubtful; see the notes after them."], "at_300_k_w_per_m_k": 0.588, "its_standard_error_over_the_cells": 0.03, "by_cell_at_300_k_w_per_m_k": {"1": 0.695, "2": 0.571, "3": 0.481, "4": 0.564, "5": 0.588, "6": 0.631}, "thermal_diffusivity_at_300_k_mm2_per_s": 0.343, "by_temperature_w_per_m_k": {"100 K": 0.34, "150 K": 0.436, "200 K": 0.502, "250 K": 0.551, "300 K": 0.588, "400 K": 0.641, "500 K": 0.675, "600 K": 0.698}, "notes_on_the_results": {"cautions": ["In cell 3, some interpolated modes away from Γ are imaginary, and are left out."]}}, "minimum_thermal_conductivity": {"method": "Cahill and Pohl's formula, for comparison, with the speeds of sound from Voigt's averages of VASP's r²SCAN+rVV10 elastic constants. For those a learned potential proposed how the ions follow a strain.", "known_error": "For about 75 oxides and nitrides, the value at 300 K was a median 1.0 times the measured one, and 0.7 to 1.6 for eight in ten. Such cells' Young's moduli average about a fifth under the measured ones, so the speeds are probably a tenth low.", "longitudinal_and_transverse_speeds_km_per_s": [4.46, 2.59], "at_300_k_w_per_m_k": 0.79, "at_high_temperature_w_per_m_k": 0.86}, "thermodynamics": {"method": "Our harmonic sums over the same r²SCAN+rVV10 modes of our DFT code, at constant volume.", "known_error": "They weren't checked against measurements. They leave out anharmonicity, expansion, the glass transition and the configurational entropy.", "heat_capacity_j_per_g_k": {"100 K": 0.325, "150 K": 0.459, "200 K": 0.566, "250 K": 0.655, "300 K": 0.729, "400 K": 0.841, "500 K": 0.918, "600 K": 0.97}, "vibrational_entropy_at_300_k_j_per_k_and_mole_of_atoms": 18.2, "zero_point_energy_mev_per_atom": 92.7}, "vibrations": {"method": "Our sums over the same harmonic r²SCAN+rVV10 modes and Allen–Feldman diffusivities of our DFT code, with the cells pooled. A participation ratio is 1 where all atoms share a mode's energy equally.", "known_error": "They weren't checked against measurements. In four cells of various glasses, VASP's wavenumbers agreed within about 5 cm⁻¹ (root mean square). So small a cell describes the lowest band poorly, and overstates a localised mode's participation ratio.", "columns": ["per cent of the modes", "their mean diffusivity in mm²/s", "per cent of the conductivity at 300 K", "their mean participation ratio at Γ", "per cent of the infrared intensity at Γ, by the Born charges of every cell"], "by_wavenumber_per_cm": {"0 to 100": [11.5, 0.55, 28.3, 0.26, 0.8], "100 to 200": [16.1, 0.435, 30.3, 0.3, 2.1], "200 to 300": [10.7, 0.3, 13.0, 0.4, 1.4], "300 to 400": [10.9, 0.28, 11.0, 0.41, 2.8], "400 to 500": [10.5, 0.248, 8.2, 0.4, 9.9], "500 to 600": [5.7, 0.167, 2.5, 0.31, 3.6], "600 to 700": [4.8, 0.21, 2.1, 0.28, 3.1], "700 to 800": [6.3, 0.184, 2.0, 0.25, 7.9], "800 to 900": [3.8, 0.086, 0.5, 0.14, 5.3], "900 to 1000": [3.9, 0.077, 0.3, 0.1, 15.9], "1000 to 1100": [7.2, 0.18, 1.0, 0.18, 27.4], "1100 to 1200": [6.1, 0.22, 0.8, 0.18, 14.3], "1200 to 1300": [2.2, 0.09, 0.1, 0.05, 5.3], "1300 to 1400": [0.2, 0.031, 0.0, 0.05, 0.3]}}, "dielectric_response": {"method": "Perturbation theory in r²SCAN+rVV10 by our DFT code, on a shifted 2×2×2 mesh, with the ions' part from the harmonic modes at Γ. One soft mode can dominate that part in a cell, so these are medians over every cell.", "known_error": "These weren't themselves checked against measurements. In 356 oxide cells both constants were a median 2% above those of a method in VASP, whose static constant erred by about 25% against measured oxides. That one was 1.6 to 1.8 times too high for five of nine films with much La or Zr, and only 0.4 to 0.6 of the four highest measured constants, those of Nb₂O₅, SrTa₂O₆, LaLuO₃ and a bismuth borate.", "electronic_dielectric_constant": 2.19, "static_dielectric_constant": 5.47, "mean_born_charges_e": {"K": 1.18, "O": -1.56, "P": 3.2, "Si": 3.09}}, "run_times": ["r²SCAN+rVV10 relaxation, perturbation theory with a field and Allen–Feldman sums in our DFT code, 6 runs (97 to 100 atoms): 440 to 507 s each on 16 vCPUs (AMD EPYC, Intel Xeon)."]}